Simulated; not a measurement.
{"formula": "La4TcCl5", "space_group": "C2/m", "property": "magnetic ground state among collinear orders", "method": {"name": "r²SCAN+rVV10", "program": "dft", "known_error": "On oxides and halides that come out as metals without a U in our tests, it told rightly whether a magnet has a net moment or is an antiferromagnet in 25 of 44, and gave moments to 32 of 38 that have no magnetic order. Its competing phases and elements may have used any of our builds. Put on one zero, their energies agreed within 0.13 meV per atom in nine of ten, but about one magnetic run in fifty ended in another state."}, "notes": ["The moments are spins alone, and a site's is that within a sphere whose radius is about 0.4 of its atom's shortest bond.", "Without a U, r²SCAN+rVV10 can turn an insulating oxide or halide with moments into a metal.", "r²SCAN+rVV10 can give a metal moments that are too large, or that the real one lacks, and can choose the wrong order."], "caution": "Some of these results are doubtful; see the notes after them.", "structure": {"cell": {"a": 17.89, "b": 4.207, "c": 8.725, "beta": 114.32}, "sites": [["La", "4i", 0.1542, 0, 0.0676], ["La", "4i", 0.4688, 0, 0.7309], ["Tc", "2a", 0, 0, 0], ["Cl", "2c", 0, 0, 0.5], ["Cl", "4i", 0.3477, 0, 0.1738], ["Cl", "4i", 0.2985, 0, 0.6783]], "relaxed_in": "r²SCAN+rVV10", "starting_structure": "a calculated one from the Alexandria database"}, "values": {"magnetic_order": "ferromagnetic", "kind_of_order_is_decided_in_this_method": false, "net_moment_μB_per_formula_unit": 0.27, "magnetisation_T": 0.01, "site_moments_μB": {"Tc": -0.08}, "spin_polarisation_at_fermi_level_percent": -11, "list_of_orders": [{"order": "parallel spins", "energy_meV_per_magnetic_atom": 0}, {"order": "no moments", "energy_meV_per_magnetic_atom": 2.9}]}, "ground_state": {"method": "r²SCAN+rVV10", "program": "dft", "energy_above_hull_meV_per_atom": 34}, "notes_on_the_results": {"notes": ["By their coarse meshes of k-points, the list's energies can be several meV off.", "The polarisation is averaged over about 0.1 eV, and is negative since it favours the minority spin.", "The crystal's relaxation moved far from the starting structure.", "The magnetic order is undecided, since the lowest states are too close to rank with confidence. The values are for one of them.", "No state is clearly lower than this one, of those found from six collinear starts. The list's distances and energies, per Tc, are from rougher runs with fewer k-points, on the structure relaxed from parallel spins. With the full k-points, and relaxed only where that promised a gain, the best other state lies 2.4 meV per Tc higher. Most of the moment lies outside the spheres of the atoms that count as magnetic, so these energies aren't couplings between those atoms' spins. One rougher run, whose opposed spins are slight within the atomic spheres, ended 1.0 meV per Tc below parallel spins, and isn't counted among the other states."]}}